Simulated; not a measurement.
{"formula": "C21H36O8", "space_group": "P1", "property": "electric field gradients and quadrupole couplings", "method": {"name": "r²SCAN+rVV10", "program": "dft", "known_error": "In our tests on 74 crystals, 83 quadrupole couplings of various elements lay typically 10% from the measured ones, and within 25% four times in five, though small ones can be far off."}, "notes": ["The gradients are for atoms at rest. Vzz is the tensor's principal value of largest size. A coupling is the size of eQVzz/h, for the isotope's tabulated quadrupole moment Q (Stone, IAEA, INDC(NDS)-0833, 2021). A site's number counts its element's sites in the structure's order.", "Our tests had no ²H. Where water or a CH₃, NH₃ or NH₄ group turns, a measured coupling is an average, and can be far smaller.", "The remaining notes are on the crystal's structure and ground state.", "In a crystal of molecules, the gap in r²SCAN+rVV10 was typically 35 to 45% narrower than by G₀W₀ in our tests."], "caution": "Some of these results are doubtful; see the notes after them.", "values": {"sites": {"C1": {"Vzz_1e21_V_per_m2": 0.46, "asymmetry": 0.47}, "C2": {"Vzz_1e21_V_per_m2": -0.9, "asymmetry": 0.58}, "C3": {"Vzz_1e21_V_per_m2": 4.69, "asymmetry": 0.05}, "C4": {"Vzz_1e21_V_per_m2": -0.57, "asymmetry": 0.62}, "C5": {"Vzz_1e21_V_per_m2": -3.69, "asymmetry": 0.95}, "C6": {"Vzz_1e21_V_per_m2": 2.99, "asymmetry": 0.07}, "C7": {"Vzz_1e21_V_per_m2": 0.76, "asymmetry": 0.73}, "C8": {"Vzz_1e21_V_per_m2": 0.98, "asymmetry": 0.69}, "C9": {"Vzz_1e21_V_per_m2": 0.65, "asymmetry": 0.54}, "C10": {"Vzz_1e21_V_per_m2": 0.61, "asymmetry": 0.51}, "C11": {"Vzz_1e21_V_per_m2": 0.6, "asymmetry": 0.62}, "C12": {"Vzz_1e21_V_per_m2": -0.42, "asymmetry": 0.96}, "C13": {"Vzz_1e21_V_per_m2": 1.26, "asymmetry": 0.16}, "C14": {"Vzz_1e21_V_per_m2": -3.98, "asymmetry": 0.95}, "C15": {"Vzz_1e21_V_per_m2": 1.27, "asymmetry": 0.21}, "C16": {"Vzz_1e21_V_per_m2": -3.88, "asymmetry": 0.96}, "C17": {"Vzz_1e21_V_per_m2": 4.67, "asymmetry": 0.15}, "C18": {"Vzz_1e21_V_per_m2": -0.61, "asymmetry": 0.98}, "C19": {"Vzz_1e21_V_per_m2": 4.66, "asymmetry": 0.16}, "C20": {"Vzz_1e21_V_per_m2": -0.57, "asymmetry": 0.55}, "C21": {"Vzz_1e21_V_per_m2": -0.42, "asymmetry": 0.31}, "H1": {"Vzz_1e21_V_per_m2": 2.61, "asymmetry": 0.09, "isotope": "2H", "quadrupole_coupling_size_MHz": 0.181, "highest_NQR_line_MHz": 0.139}, "H2": {"Vzz_1e21_V_per_m2": 2.75, "asymmetry": 0.02, "isotope": "2H", "quadrupole_coupling_size_MHz": 0.19, "highest_NQR_line_MHz": 0.144}, "H3": {"Vzz_1e21_V_per_m2": 3.45, "asymmetry": 0.16, "isotope": "2H", "quadrupole_coupling_size_MHz": 0.239, "highest_NQR_line_MHz": 0.189}, "H4": {"Vzz_1e21_V_per_m2": 2.75, "asymmetry": 0.02, "isotope": "2H", "quadrupole_coupling_size_MHz": 0.19, "highest_NQR_line_MHz": 0.143}, "H5": {"Vzz_1e21_V_per_m2": 3.73, "asymmetry": 0.12, "isotope": "2H", "quadrupole_coupling_size_MHz": 0.257, "highest_NQR_line_MHz": 0.201}, "H6": {"Vzz_1e21_V_per_m2": 2.8, "asymmetry": 0.03, "isotope": "2H", "quadrupole_coupling_size_MHz": 0.194, "highest_NQR_line_MHz": 0.147}, "H7": {"Vzz_1e21_V_per_m2": 2.82, "asymmetry": 0.01, "isotope": "2H", "quadrupole_coupling_size_MHz": 0.195, "highest_NQR_line_MHz": 0.147}, "H8": {"Vzz_1e21_V_per_m2": 2.75, "asymmetry": 0.01, "isotope": "2H", "quadrupole_coupling_size_MHz": 0.19, "highest_NQR_line_MHz": 0.143}, "H9": {"Vzz_1e21_V_per_m2": 2.85, "asymmetry": 0.03, "isotope": "2H", "quadrupole_coupling_size_MHz": 0.197, "highest_NQR_line_MHz": 0.15}, "H10": {"Vzz_1e21_V_per_m2": 2.81, "asymmetry": 0.03, "isotope": "2H", "quadrupole_coupling_size_MHz": 0.194, "highest_NQR_line_MHz": 0.147}, "H11": {"Vzz_1e21_V_per_m2": 2.88, "asymmetry": 0.03, "isotope": "2H", "quadrupole_coupling_size_MHz": 0.199, "highest_NQR_line_MHz": 0.151}, "H12": {"Vzz_1e21_V_per_m2": 3.6, "asymmetry": 0.12, "isotope": "2H", "quadrupole_coupling_size_MHz": 0.249, "highest_NQR_line_MHz": 0.195}, "H13": {"Vzz_1e21_V_per_m2": 2.81, "asymmetry": 0.03, "isotope": "2H", "quadrupole_coupling_size_MHz": 0.194, "highest_NQR_line_MHz": 0.147}, "H14": {"Vzz_1e21_V_per_m2": 2.83, "asymmetry": 0.02, "isotope": "2H", "quadrupole_coupling_size_MHz": 0.195, "highest_NQR_line_MHz": 0.147}, "H15": {"Vzz_1e21_V_per_m2": 2.81, "asymmetry": 0.03, "isotope": "2H", "quadrupole_coupling_size_MHz": 0.194, "highest_NQR_line_MHz": 0.147}, "H16": {"Vzz_1e21_V_per_m2": 2.87, "asymmetry": 0.03, "isotope": "2H", "quadrupole_coupling_size_MHz": 0.198, "highest_NQR_line_MHz": 0.15}, "H17": {"Vzz_1e21_V_per_m2": 2.83, "asymmetry": 0.03, "isotope": "2H", "quadrupole_coupling_size_MHz": 0.195, "highest_NQR_line_MHz": 0.148}, "H18": {"Vzz_1e21_V_per_m2": 2.8, "asymmetry": 0.02, "isotope": "2H", "quadrupole_coupling_size_MHz": 0.194, "highest_NQR_line_MHz": 0.146}, "H19": {"Vzz_1e21_V_per_m2": 2.85, "asymmetry": 0.02, "isotope": "2H", "quadrupole_coupling_size_MHz": 0.197, "highest_NQR_line_MHz": 0.149}, "H20": {"Vzz_1e21_V_per_m2": 2.74, "asymmetry": 0.03, "isotope": "2H", "quadrupole_coupling_size_MHz": 0.189, "highest_NQR_line_MHz": 0.143}, "H21": {"Vzz_1e21_V_per_m2": 2.83, "asymmetry": 0.05, "isotope": "2H", "quadrupole_coupling_size_MHz": 0.196, "highest_NQR_line_MHz": 0.149}, "H22": {"Vzz_1e21_V_per_m2": 2.71, "asymmetry": 0.01, "isotope": "2H", "quadrupole_coupling_size_MHz": 0.187, "highest_NQR_line_MHz": 0.141}, "H23": {"Vzz_1e21_V_per_m2": 2.85, "asymmetry": 0.03, "isotope": "2H", "quadrupole_coupling_size_MHz": 0.197, "highest_NQR_line_MHz": 0.149}, "H24": {"Vzz_1e21_V_per_m2": 2.57, "asymmetry": 0.04, "isotope": "2H", "quadrupole_coupling_size_MHz": 0.177, "highest_NQR_line_MHz": 0.135}, "H25": {"Vzz_1e21_V_per_m2": 2.79, "asymmetry": 0.03, "isotope": "2H", "quadrupole_coupling_size_MHz": 0.193, "highest_NQR_line_MHz": 0.146}, "H26": {"Vzz_1e21_V_per_m2": 2.78, "asymmetry": 0.03, "isotope": "2H", "quadrupole_coupling_size_MHz": 0.192, "highest_NQR_line_MHz": 0.145}, "H27": {"Vzz_1e21_V_per_m2": 2.61, "asymmetry": 0.06, "isotope": "2H", "quadrupole_coupling_size_MHz": 0.18, "highest_NQR_line_MHz": 0.138}, "H28": {"Vzz_1e21_V_per_m2": 2.78, "asymmetry": 0.03, "isotope": "2H", "quadrupole_coupling_size_MHz": 0.192, "highest_NQR_line_MHz": 0.146}, "H29": {"Vzz_1e21_V_per_m2": 2.74, "asymmetry": 0.04, "isotope": "2H", "quadrupole_coupling_size_MHz": 0.189, "highest_NQR_line_MHz": 0.144}, "H30": {"Vzz_1e21_V_per_m2": 2.69, "asymmetry": 0.03, "isotope": "2H", "quadrupole_coupling_size_MHz": 0.186, "highest_NQR_line_MHz": 0.141}, "H31": {"Vzz_1e21_V_per_m2": 2.59, "asymmetry": 0.02, "isotope": "2H", "quadrupole_coupling_size_MHz": 0.179, "highest_NQR_line_MHz": 0.135}, "H32": {"Vzz_1e21_V_per_m2": 2.64, "asymmetry": 0.04, "isotope": "2H", "quadrupole_coupling_size_MHz": 0.182, "highest_NQR_line_MHz": 0.139}, "H33": {"Vzz_1e21_V_per_m2": 2.67, "asymmetry": 0.01, "isotope": "2H", "quadrupole_coupling_size_MHz": 0.184, "highest_NQR_line_MHz": 0.139}, "H34": {"Vzz_1e21_V_per_m2": 2.62, "asymmetry": 0.08, "isotope": "2H", "quadrupole_coupling_size_MHz": 0.181, "highest_NQR_line_MHz": 0.139}, "H35": {"Vzz_1e21_V_per_m2": 2.69, "asymmetry": 0.02, "isotope": "2H", "quadrupole_coupling_size_MHz": 0.186, "highest_NQR_line_MHz": 0.14}, "H36": {"Vzz_1e21_V_per_m2": 2.73, "asymmetry": 0.01, "isotope": "2H", "quadrupole_coupling_size_MHz": 0.189, "highest_NQR_line_MHz": 0.142}, "O1": {"Vzz_1e21_V_per_m2": 16.2, "asymmetry": 0.98, "isotope": "17O", "quadrupole_coupling_size_MHz": 10.0, "highest_NQR_line_MHz": 2.66}, "O2": {"Vzz_1e21_V_per_m2": 15.3, "asymmetry": 0.36, "Vzz_axis": "at 33° to its shortest bond (to C)", "isotope": "17O", "quadrupole_coupling_size_MHz": 9.44, "highest_NQR_line_MHz": 2.76}, "O3": {"Vzz_1e21_V_per_m2": -13.9, "asymmetry": 0.81, "Vzz_axis": "at 89° to the line to its nearest atom, an H", "isotope": "17O", "quadrupole_coupling_size_MHz": 8.61, "highest_NQR_line_MHz": 2.35}, "O4": {"Vzz_1e21_V_per_m2": -14.2, "asymmetry": 0.11, "Vzz_axis": "at 86° to its shortest bond (to C)", "isotope": "17O", "quadrupole_coupling_size_MHz": 8.79, "highest_NQR_line_MHz": 2.63}, "O5": {"Vzz_1e21_V_per_m2": 15.3, "asymmetry": 0.39, "Vzz_axis": "at 33° to its shortest bond (to C)", "isotope": "17O", "quadrupole_coupling_size_MHz": 9.49, "highest_NQR_line_MHz": 2.77}, "O6": {"Vzz_1e21_V_per_m2": 15.8, "asymmetry": 0.43, "Vzz_axis": "at 32° to its shortest bond (to C)", "isotope": "17O", "quadrupole_coupling_size_MHz": 9.8, "highest_NQR_line_MHz": 2.84}, "O7": {"Vzz_1e21_V_per_m2": -15.2, "asymmetry": 0.04, "Vzz_axis": "at 88° to its shortest bond (to C)", "isotope": "17O", "quadrupole_coupling_size_MHz": 9.41, "highest_NQR_line_MHz": 2.82}, "O8": {"Vzz_1e21_V_per_m2": -14.8, "asymmetry": 0.11, "Vzz_axis": "at 87° to its shortest bond (to C)", "isotope": "17O", "quadrupole_coupling_size_MHz": 9.18, "highest_NQR_line_MHz": 2.75}}}, "structure": {"cell": {"a": 6.306, "b": 8.184, "c": 10.622, "alpha": 107.97, "beta": 95.55, "gamma": 93.09}, "sites": [["C", "1a", 0, 0, 0], ["C", "1a", 0.0022, 0.7631, 0.1106], ["C", "1a", 0.0445, 0.2588, 0.2679], ["C", "1a", 0.079, 0.3112, 0.1459], ["C", "1a", 0.0915, 0.5242, 0.4454], ["C", "1a", 0.0994, 0.0753, 0.2577], ["C", "1a", 0.2228, 0.98, 0.9533], ["C", "1a", 0.2414, 0.6365, 0.5615], ["C", "1a", 0.34, 0.0595, 0.2701], ["C", "1a", 0.4558, 0.4969, 0.9349], ["C", "1a", 0.5991, 0.6219, 0.1753], ["C", "1a", 0.6061, 0.6407, 0.0369], ["C", "1a", 0.6753, 0.3466, 0.5617], ["C", "1a", 0.6943, 0.9543, 0.7017], ["C", "1a", 0.7236, 0.9297, 0.5601], ["C", "1a", 0.8133, 0.4365, 0.6886], ["C", "1a", 0.8352, 0.8763, 0.891], ["C", "1a", 0.838, 0.6412, 0.0006], ["C", "1a", 0.8725, 0.6892, 0.8752], ["C", "1a", 0.9462, 0.187, 0.0222], ["C", "1a", 0.9718, 0.9526, 0.1284], ["H", "1a", 0.0374, 0.6685, 0.8556], ["H", "1a", 0.0332, 0.4423, 0.1624], ["H", "1a", 0.1142, 0.067, 0.443], ["H", "1a", 0.1624, 0.7346, 0.0836], ["H", "1a", 0.1553, 0.2233, 0.6641], ["H", "1a", 0.1653, 0.7503, 0.6131], ["H", "1a", 0.213, -0.0293, 0.8485], ["H", "1a", 0.2492, 0.315, 0.1339], ["H", "1a", 0.2927, 0.8656, 0.9644], ["H", "1a", 0.3862, 0.6755, 0.5255], ["H", "1a", 0.3354, 0.0908, 0.0066], ["H", "1a", 0.3342, 0.0965, 0.6696], ["H", "1a", 0.3012, 0.4859, 0.9714], ["H", "1a", 0.3727, 0.9253, 0.2525], ["H", "1a", 0.2899, 0.565, 0.6293], ["H", "1a", 0.4209, 0.1093, 0.2017], ["H", "1a", 0.4093, 0.1334, 0.3709], ["H", "1a", 0.4334, 0.6134, 0.1966], ["H", "1a", 0.4255, 0.5183, 0.8388], ["H", "1a", 0.5227, 0.372, 0.9179], ["H", "1a", 0.6268, 0.4378, 0.5108], ["H", "1a", 0.5452, 0.7647, 0.0399], ["H", "1a", 0.5852, 0.966, 0.509], ["H", "1a", 0.5302, 0.2871, 0.5844], ["H", "1a", 0.6678, 0.5042, 0.1814], ["H", "1a", 0.6866, 0.7296, 0.2545], ["H", "1a", 0.6731, 0.9036, 0.9137], ["H", "1a", 0.8664, 0.0084, 0.5563], ["H", "1a", 0.7605, 0.2474, 0.4979], ["H", "1a", 0.7756, 0.1952, 0.0337], ["H", "1a", 0.8042, 0.9712, 0.146], ["H", "1a", 0.7551, 0.7966, 0.5105], ["H", "1a", 0.8838, 0.5093, 0.9825], ["H", "1a", 0.8766, 0.2666, 0.2856], ["H", "1a", 0.9724, 0.2245, 0.934], ["H", "1a", 0.9928, 0.7392, 0.2054], ["O", "1a", 0.0123, 0.0287, 0.3621], ["O", "1a", 0.1736, 0.3759, 0.3846], ["O", "1a", 0.24, 0.1386, 0.6103], ["O", "1a", 0.5444, 1.0167, 0.7579], ["O", "1a", 0.739, 0.5847, 0.7559], ["O", "1a", 0.8573, 0.8982, 0.7629], ["O", "1a", 0.9176, 0.5606, 0.4087], ["O", "1a", 0.9746, 0.3848, 0.7306]], "relaxed_in": "r²SCAN+rVV10", "starting_structure": "a measured one from the Crystallography Open Database"}, "ground_state": {"method": "r²SCAN+rVV10", "program": "dft", "energy_above_hull_meV_per_atom": 114, "magnetic_order": "none"}, "notes_on_the_results": {"notes": ["By Löwdin's projections, O1's p orbital along the axis of Vzz holds 1.32 electrons, and the two across it 1.80 each on average; O5's p orbital along the axis of Vzz holds 1.28 electrons, and the two across it 1.71 each on average; O6's p orbital along the axis of Vzz holds 1.27 electrons, and the two across it 1.71 each on average. These counts move charge from anions to cations, so they compare only between sites with like neighbours, and to about 0.03 electron. In our tests such counts followed large changes of a gradient, but not always those of about 10%.", "Where the asymmetry is near 1, Vzz's sign and axis say little.", "The remaining notes are on the crystal's structure and ground state.", "Its volume ends 8% smaller than in the measured structure from which it began. The calculation leaves out thermal and zero-point expansion."]}, "run_times": {"this_property": ["r²SCAN+rVV10 single point with electric field gradients (65 atoms, 90 k-points): 21 s on 16 vCPUs (AMD EPYC).", "r²SCAN+rVV10 single point (65 atoms, 90 k-points): 40 s on 16 vCPUs (AMD EPYC).", "Together these used 16 vCPU-minutes."]}}